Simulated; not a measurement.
{"formula": "K2AgMgF6", "space_group": "P4/mmm", "property": "band gap", "method": {"name": "HSE06, without phonons or spin–orbit coupling", "program": "dft", "known_error": "We have no test on such magnets, and in our tests on 44 magnetic insulators of 3d metals HSE06 missed the measured gap by 0.7 eV on average."}, "notes": ["Whether the gap is direct is judged in the zone of the magnetic cell, which is twice as large as the crystal's primitive cell and folds its bands.", "The remaining notes are on the crystal's structure and ground state.", "r²SCAN can choose the wrong magnetic order, or give one to a crystal that really has none."], "values": {"band_gap_eV": 2.0, "gap_type": "direct", "least_direct_gap_eV": 2.0, "sizes_of_the_largest_moments_within_atomic_spheres_μB": {"Ag": 0.55}}, "structure": {"cell": {"a": 4.104, "c": 8.66}, "sites": [["K", "2g", 0, 0, 0.2718], ["Ag", "1c", 0.5, 0.5, 0], ["Mg", "1d", 0.5, 0.5, 0.5], ["F", "2e", 0, 0.5, 0.5], ["F", "2f", 0, 0.5, 0], ["F", "2h", 0.5, 0.5, 0.2754]], "relaxed_in": "r²SCAN", "starting_structure": "a calculated one, made by putting other elements into a structure from the Materials Project or the Crystallography Open Database and relaxing it with the learned potential PET-OMat"}, "ground_state": {"method": "r²SCAN", "program": "dft", "energy_above_hull_meV_per_atom": 29, "band_gap_eV": 0.27, "magnetic_order": "antiferromagnetic"}, "run_times": {"this_property": ["HSE06 single point with band energies, 2 runs (20 atoms, 32 k-points, spin-polarised): 31 s (bands at 1 k-point) and 32 s (bands at 3 k-points) on 16 vCPUs."]}}